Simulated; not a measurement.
{"formula": "LaMn6Ge6", "space_group": "Amm2", "property": "Bader charges", "method": {"name": "r²SCAN, with Bader's analysis of the density", "program": "our DFT code", "known_error": "In our tests on over 100 crystals, our DFT code's and VASP's mean charges of an element differed by 0.01 e in the median, and by about 0.3 e at most, in perchlorates, where our DFT code's match a calculation with all the electrons."}, "notes": ["Sites are numbered by element in the order of the structure's list, and are given only where an element's atoms differ by 0.05 e or more.", "A Bader charge is not an oxidation state: in a salt it's usually smaller, and in an alloy it also counts how the atoms share the space.", "Our own script averages the atoms' charges, and gives any maximum of the density on a bond between two like atoms of a non-metal or metalloid to those atoms.", "Electrons between the atoms, as in an electride, count as an atom's unless the density has a maximum there.", "The remaining notes are on the crystal's structure and ground state.", "r²SCAN can give a metal moments that are too large, or that the real one lacks, and can choose the wrong order.", "r²SCAN's large moments on Mn made several metals' volumes over 5% too large in our tests."], "caution": "The crystal's structure or ground state is in some doubt; see the notes after the results.", "structure": {"cell": {"a": 8.202, "b": 5.526, "c": 9.531}, "sites": [["La", "2a", 0, 0, 0], ["Mn", "4c", 0.2612, 0, 0.4984], ["Mn", "8f", 0.2511, 0.25, 0.2497], ["Ge", "2a", 0, 0, 0.335], ["Ge", "2a", 0, 0, 0.6622], ["Ge", "2b", 0.5, 0, 0.3217], ["Ge", "2b", 0.5, 0, 0.6739], ["Ge", "4c", 0.3512, 0, 0.0041]], "relaxed_in": "r²SCAN", "starting_structure": "a calculated one, made by putting other elements into a structure from the Materials Project or the Crystallography Open Database and relaxing it with the learned potential PET-OMat"}, "values": {"mean_charges_e": {"La": 1.38, "Mn": 0.44, "Ge": -0.67}, "charges_of_unlike_sites_e": {"Mn1": 0.48, "Mn2": 0.43, "Ge1": -0.99, "Ge2": -0.92, "Ge3": -0.58, "Ge4": -0.53, "Ge5": -0.51}, "mean_basin_volumes_Å3": {"La": 20.2, "Mn": 12.8, "Ge": 19.8}}, "ground_state": {"method": "r²SCAN", "program": "our DFT code", "energy_above_hull_meV_per_atom": 102, "magnetic_order": "antiferromagnetic"}, "notes_on_the_results": {"notes": ["The remaining notes are on the crystal's structure and ground state.", "The crystal's structure is within 0.1 Å of space group Cmmm.", "The crystal's relaxation began in space group P6/mmm with 13 atoms in the primitive cell, and didn't keep that symmetry.", "Against the structure on which the magnetic orders were first compared, the lowest one's relaxation strains the crystal by up to 2.2% and shifts atoms by up to 0.11 Å."]}, "run_times": {"this_property": ["Our DFT code, r²SCAN single point with Bader charges (26 atoms, 300 k-points, spin-polarised): 5.6 min on 16 vCPUs (AMD EPYC)."]}}